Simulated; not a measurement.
{"series": "Al adatoms on Ni(111), under strain", "what_changes": "the biaxial strain", "about": "These values are gathered from the members' own records, and the series may have further members that aren't given here. A pair of members is compared in the methods that have both. The methods disagree on it if two put it in opposite orders, each by more than any stated margin, and it's otherwise too close to tell if one is within that margin. Signs are counted likewise. A percentage is null where the mean size is within the margin. Agreement between methods doesn't show that they're right.", "quantities": [{"quantity": "barrier for hopping, in the easiest direction, in eV", "methods_and_checks": [{"for": ["3% of biaxial compression", "1.5% of biaxial compression", "1.5% of biaxial tension", "3% of biaxial tension"], "about": "Plane-wave PAW in the DFT code. Sites and paths were searched on a learned potential that was corrected to each member's first method, and were converged in every semilocal one, while any hybrid's values are single points. A barrier for hopping is the highest saddle on the lowest route that was found from the adatom's lowest site to a copy of it, less that site's energy. On flat faces, mostly of metals, r²SCAN+rVV10's barriers have a median error of 26% against 87 measurements, which misses our mark of 20%. No strained, capped, alloyed or partly covered metal was among them."}, {"for": ["no strain"], "about": "Plane-wave PAW in the DFT code. Sites and paths were searched on a learned potential that was corrected to each member's first method, and were converged in every semilocal one, while any hybrid's values are single points. A barrier for hopping is the highest saddle on the lowest route that was found from the adatom's lowest site to a copy of it, less that site's energy. On flat faces, mostly of metals, r²SCAN+rVV10's barriers have a median error of 26% against 87 measurements, which misses our mark of 20%."}], "members": [{"member": "3% of biaxial compression", "RPBE": 0.045, "r²SCAN+rVV10": 0.06}, {"member": "1.5% of biaxial compression", "RPBE": 0.058, "r²SCAN+rVV10": 0.073}, {"member": "no strain", "RPBE": 0.069, "r²SCAN+rVV10": 0.083}, {"member": "1.5% of biaxial tension", "RPBE": 0.079, "r²SCAN+rVV10": 0.09}, {"member": "3% of biaxial tension", "RPBE": 0.088, "r²SCAN+rVV10": 0.096}], "agreement": {"margin": 0.02, "r²SCAN+rVV10 against RPBE": {"on_each_member's_sign": {"agree": 5, "disagree": 0}, "on_each_pair's_order": {"agree": 4, "disagree": 0, "too_close_to_tell": 6}, "mean_difference": 0.0126, "mean_absolute_difference_as_percent_of_the_mean_size": 18.6, "mean_absolute_difference_in_changes_between_members_as_percent_of_their_mean_size": 16.8}}}, {"quantity": "adsorption energy, in eV", "methods_and_checks": ["Plane-wave PAW in the DFT code. Sites and paths were searched on a learned potential that was corrected to each member's first method, and were converged in every semilocal one, while any hybrid's values are single points. An adsorption energy is from the clean slab and the free atom, and is negative where the atom binds. Against 26 measured adsorption energies of metal atoms, nearly all on metals, r²SCAN+rVV10's median error is 26% (0.53 eV; always guessing the measured median gives 15%), and it binds too strongly in 21. That misses our mark of 10%."], "members": [{"member": "3% of biaxial compression", "RPBE": -3.456, "r²SCAN+rVV10": -4.057}, {"member": "1.5% of biaxial compression", "RPBE": -3.472, "r²SCAN+rVV10": -4.109}, {"member": "no strain", "RPBE": -3.489, "r²SCAN+rVV10": -4.153}, {"member": "1.5% of biaxial tension", "RPBE": -3.511, "r²SCAN+rVV10": -4.177}, {"member": "3% of biaxial tension", "RPBE": -3.541, "r²SCAN+rVV10": -4.169}], "agreement": {"margin": 0.02, "r²SCAN+rVV10 against RPBE": {"on_each_member's_sign": {"agree": 5, "disagree": 0}, "on_each_pair's_order": {"agree": 6, "disagree": 0, "too_close_to_tell": 4}, "mean_difference": -0.639, "mean_absolute_difference_as_percent_of_the_mean_size": 18.3, "mean_absolute_difference_in_changes_between_members_as_percent_of_their_mean_size": 79.4}}}]}